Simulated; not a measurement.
{"title": "H• breaking the last Ge–Ge back bond of (*Ge)GeF₃, on Si₀.₅Ge₀.₅(100)-(2×1), with one F on each dimer atom (after 2 F₂)", "sort": "a radical's attack on the last back bond", "process": "chemical etching, by neutral molecules or atoms in a vacuum, with no ions, light or solvent", "equation": "(*Ge)GeF₃ + H(g) → *Ge• + GeHF₃(g)", "notation": "A star marks an atom that is bound to the rest of the solid, a dot a dangling bond, and (g) one molecule or atom in the gas.", "surface": "Si₀.₅Ge₀.₅(100)-(2×1), with one F on each dimer atom. It was made from the H-ended face, with F in place of each H. The surface had already been through (*Ge)₂(*SiF)GeF + F₂(g) → (*Ge)₂GeF₂ + *SiF₂. Then came (*Ge)₂GeF₂ + F₂(g) → (*Ge)GeF₃ + *GeF. Each earlier step gave the lowest such product that a search found, whatever its barrier.", "molecules": ["H, hydrogen atom"], "series": [{"series": "A radical breaks one of a surface atom's bonds (the surface: Si₀.₅Ge₀.₅(100)-(2×1), with one F on each dimer atom; the site: 1; the bond: to *Ge (a back bond); the atom's end groups: F₃; the atom's bonds to the solid: 1; the atom that the radical attacks: the reacting one; the earlier steps: 2 × F₂)", "what_changes": "the etchant", "here": "H"}, {"series": "A radical breaks one of a surface atom's bonds (the etchant: H; the atom's end groups: F₃; the atom's bonds to the solid: 1; the atom that the radical attacks: the reacting one; the earlier steps: 2 × F₂; the kind of bond: one to the solid)", "what_changes": "the surface and its site", "here": "Si₀.₅Ge₀.₅(100)-(2×1), with one F on each dimer atom; site 1; (*Ge)GeF₃; bond to *Ge (a back bond)"}, {"series": "A radical breaks one of a surface atom's bonds (the etchant: H; the surface: Si₀.₅Ge₀.₅(100)-(2×1), with one F on each dimer atom; the site: 1; the atom's end groups at first: F; the atom that the radical attacks: the reacting one; the kind of bond: one to the solid; the earlier steps' gas: F₂)", "what_changes": "the number of earlier steps on that atom, and where an atom has unlike bonds the one that breaks", "here": "2, (*Ge)GeF₃, bond to *Ge (a back bond)"}, {"series": "A radical breaks one of a surface atom's bonds (the etchant: H; the surface: Si₀.₅Ge₀.₅(100)-(2×1), with one X on each dimer atom; the site: atom 52, (*Ge)GeX₃; the bond: to *Ge (a back bond); the atom's end groups: X₃; the atom's bonds to the solid: 1; the atom that the radical attacks: the reacting one; the earlier steps: 2 × X₂)", "what_changes": "the halogen X", "here": "F"}], "method": {"slab": "The slab was cut from the bulk crystal, with 7 atomic layers and an H-capped back. The lowest 2 layers and their H are held. For this record DFT relaxed all but the 32 held atoms of the slab's 84 (Ge₂₈Si₂₈H₁₆F₁₂), in a periodic cell of 11.07 by 11.07 Å at 90° (1.22 nm²) that is 27.5 Å high.", "dft": "Plane-wave PAW DFT, with a cutoff of 570 eV (around which the plane waves fade out), a 2×2 mesh of k-points shifted from Γ by 0.5 and 0.5 of a step, Gaussian smearing of 0.01 eV and a dipole correction. Each gas is one molecule in a box, at the same cutoff. Structures were converged on r²SCAN+rVV10's own forces, to 0.03 eV/Å unless a doubt says otherwise, by our optimiser, in which a learned potential only chooses the next point. Each energy is then a single point with a search for lower electronic states, magnetic ones included. The values in HSE06-D3(BJ), rev-vdW-DF2 and RPBE are such single points on r²SCAN+rVV10's structures, and not those methods' own minima or saddles. RPBE has no dispersion term, so can put a state that dispersion binds, as it does a large adsorbed molecule, far too high.", "search": "Paths were searched with the potential PET-MAD (PET-MAD-S 1.6, learned from r²SCAN without spin), with D3(BJ) added. From 1 choice of reacting atoms it relaxed 80 poses with the bonds half made, tried to climb from 2 of them to saddles, and drove the bonds from 26 other starts, and found 0 paths. The lowest paths, if any, were then tried in DFT. A lower path, or another reaction altogether, may exist. Any barrier between the gas and the path's start wasn't searched for in DFT. Beside those counts, a second search from 22 new starts, with another learned potential, offered DFT two further paths. Paths that begin after some other reaction were refused. That was so for 1 of the first search's tries, so another reaction may come first. The lowest product was also sought by a second search, from new starts. The searches for paths gave DFT none of this step. In a further try DFT led the etchant to the bond along 5 open lines, which PET-MAD had helped to choose. On a line, one of the etchant's atoms was held near points 0.2 Å apart while the rest relaxed roughly, and was then let go. Saddles were sought freely from the humps of any line that ended as asked. Of 5 starts, 5 gave the step's new bonds with no other change, and none took the etchant to another atom or bond. The path that is given came from that try.", "clusters": "A value “on a cluster” is the slab's in HSE06-D3(BJ), plus the named method's less HSE06-D3(BJ)'s on H13F4Ge5Si, which is cut from each structure around the reacting atoms, with H on its 12 cut bonds. A gas is its own cluster. Those runs are the DFT code's, all-electron and scalar-relativistic, with the functionals in x2c-TZVPPall with added diffuse functions, and with no counterpoise correction. Whatever the cluster leaves out, such as most of a molecule's binding by dispersion, stays the hybrid's. As a test of the cut, the change from r²SCAN+rVV10 to HSE06-D3(BJ) in the reaction energy differs by 0.08 eV between cluster and slab, or 7% of that value.", "zero_point_terms": "They are harmonic, from the vibrations of 10 atoms at and around the reacting bonds, with all the others held.", "warnings": "The optimiser's points go through the program's interface for dynamics, which can warn of a trajectory's energy whenever the search jumps to an unrelated structure. A real change of electronic state at a given structure shows against its single point, and is then listed as a doubt."}, "known_errors": ["For five abstractions of H from silanes and germane by H or Br atoms in the gas, whose measured activation energies are 0.03 to 0.22 eV, r²SCAN+rVV10 and HSE06-D3(BJ) gave no barrier, and CCSD(T) on r²SCAN+rVV10's paths was 67% too low, so all missed our mark. The highest step of one atom's removal didn't predict the measured activation energies of eight whole etches of Si and SiO₂, and missed our mark. Three of those, all by halogens or their atoms, had a stage for which no path to a stable product was found, and the other five were off by 0.8 eV on average (about 80%).", "In a random 44 steps with a whole barrier, a harder search from another seed moved that by a mean 0.04 eV (3%), and lowered no highest saddle by over 0.05 eV, but in two it found only a barrier 0.3 or 0.5 eV (5 or 48%) higher. Of eight with a partial or stray path, it lowered one by 1.05 eV (75% of those barriers' mean). Of 11 with no barrier, it gave a saddle in one. ", "Energies are electronic ones, extrapolated to no smearing, with no zero-point, thermal or entropy terms and no spin–orbit coupling. They hold for this slab and coverage, and the slab's size wasn't varied for this case.", "A surface that earlier steps prepared may not be in its lowest form. ", "The earlier steps leave the group in a pit, where its neighbours' new atoms can press on it, and its leaving relieves that strain. "], "doubts": ["Semilocal DFT spreads an unpaired electron too widely, which usually lowers a radical's barriers, and can remove them.", "The alloy is one random arrangement, with each layer half Ge and every dimer Si–Ge, whereas Ge gathers at a real face.", "Some of these results are doubtful; see the notes after them."], "reacting_bonds": {"mechanism_searched": "The radical binds to the reacting Ge atom, and the bond parts. An attack on the bond's other atom is another step.", "site_and_mechanism": "directly", "bonds_to_form": ["Ge52–H85"], "bonds_to_break": ["Ge52–Ge44"]}, "outcome": "No barrier was found along this path. DFT followed it to the reacted state. It starts 0.07 eV below the reactants apart, with the gas's nearest atom 2.6 Å from one of the surface's. The etchant was led in along one line, and was let go 2.0 Å from the atom at which it was aimed. From any point to a later one the energy rose by no more than 0.01 eV. The step's largest rise is from the path's end to the products apart. A free etchant may well be drawn to another atom first.", "values": [{"quantity": "barrier from the path's start to its end", "definition": "No saddle was found, in r²SCAN+rVV10. The other methods didn't test that.", "eV": {"r²SCAN+rVV10": 0.0}}, {"quantity": "largest rise", "definition": "Each method's own largest rise from one state to a later one, between the reactants and the products, among the states that it calculated. In r²SCAN+rVV10 it's from the path's end to the products apart.", "eV": {"r²SCAN+rVV10": 0.7, "HSE06-D3(BJ)": 0.6, "rev-vdW-DF2": 0.51, "RPBE": 0.0, "ωB97M-V on a cluster": 0.64}, "agreement": "The slab's 3 methods with dispersion span 0.19 eV, or 27% of r²SCAN+rVV10's value.", "zero_point_term_to_add_eV": {"r²SCAN+rVV10": -0.03}}, {"quantity": "reaction energy", "definition": "The energy of the products apart less that of the reactants apart. It's negative where the step releases energy. The surface after was relaxed from this path's end, and may not be in its lowest form.", "eV": {"r²SCAN+rVV10": -1.07, "HSE06-D3(BJ)": -1.16, "rev-vdW-DF2": -1.39, "RPBE": -2.25, "ωB97M-V on a cluster": -1.19}, "agreement": "The slab's 3 methods with dispersion agree on the sign, and span 0.32 eV, or 30% of r²SCAN+rVV10's value. RPBE, without dispersion, has the same sign as r²SCAN+rVV10.", "zero_point_term_to_add_eV": {"r²SCAN+rVV10": 0.19}}, {"quantity": "reaction energy before anything leaves", "definition": "The energy of the path's end less that of the reactants apart.", "eV": {"r²SCAN+rVV10": -1.77, "HSE06-D3(BJ)": -1.76, "rev-vdW-DF2": -1.9, "RPBE": -1.99, "ωB97M-V on a cluster": -1.83}, "agreement": "The slab's 3 methods with dispersion agree on the sign, and span 0.14 eV, or 8% of r²SCAN+rVV10's value. RPBE, without dispersion, has the same sign as r²SCAN+rVV10.", "zero_point_term_to_add_eV": {"r²SCAN+rVV10": 0.21}}, {"quantity": "desorption energy of what leaves", "definition": "The energy of the products apart less that of the path's end. It includes the surface's relaxation afterwards, and no barrier to it was searched for.", "eV": {"r²SCAN+rVV10": 0.7, "HSE06-D3(BJ)": 0.6, "rev-vdW-DF2": 0.51, "RPBE": -0.25, "ωB97M-V on a cluster": 0.64}, "agreement": "The slab's 3 methods with dispersion agree on the sign, and span 0.19 eV, or 27% of r²SCAN+rVV10's value. RPBE, without dispersion, has the opposite sign to r²SCAN+rVV10.", "zero_point_term_to_add_eV": {"r²SCAN+rVV10": -0.03}}], "notes": ["A separate search over sites and conformers found no product of this equation alone that lies more than 0.05 eV below this path's."], "states": {"about": "All of these are r²SCAN+rVV10's, unless a key names another method. An atom's number is its place in the cell, and a bonded neighbour is any atom within about 1.3 times the sum of the covalent radii, which at a saddle can be a mere contact. Energies count from the surface before the step, with any arriving gas far away. Stiff vibrations are the harmonic ones above 1300 cm⁻¹, of the atoms around the reacting bonds alone. Bader's charges are left out where their basins were doubtful, and on a slab with covalent bonds between like atoms, where their signs can mislead. Löwdin's are on another scale, and are too positive by the electrons that their orbitals miss, as their mean shows. Atoms' moments are Hirshfeld's. A slab's gap and edges are those of the whole thin slab at its k-points, surface states and underside included, so they aren't the material's own. Those points omit Γ, so they can overstate even the slab's gap, and serve only to compare states. Where a molecule has no bound empty level, its LUMO is a state of its box. The dipole is the whole cell's, and is positive where its positive end is on top.", "in_order": [{"state": "the surface before the step", "is": "a minimum", "lengths_Å": {"Ge52–Ge44": 2.41}, "bonded_neighbours_Å": {"Ge44": "Si51 2.38, Ge52 2.41, Ge39 2.44, Ge36 2.44", "Ge52": "F81 1.70, F76 1.75, F84 1.76, F83 2.32, Ge44 2.41"}, "loewdin_charges_e": {"Ge44": -0.09, "Ge52": 1.5, "mean of all atoms": 0.04}, "gap_eV": {"r²SCAN+rVV10": 1.65, "HSE06-D3(BJ)": 2.07}, "band_edges_from_the_vacuum_eV": {"r²SCAN+rVV10": {"highest_filled": -7.25, "lowest_empty": -5.61}, "HSE06-D3(BJ)": {"highest_filled": -7.61, "lowest_empty": -5.54}}, "dipole_e_Å": -1.51}, {"state": "the arriving gas", "is": "an atom of H", "bonded_neighbours_Å": {"H85": "none"}, "loewdin_charges_e": {"H85": 0.0, "mean of all atoms": 0.0}, "moments_muB": {"molecule": 1.0, "H85": 1.0}}, {"state": "the path's start", "is": "no minimum, but the outer end of the line along which the etchant was led", "energy_eV": -0.07, "lengths_Å": {"Ge52–H85": 3.76, "Ge52–Ge44": 2.41}}, {"state": "the path's end", "is": "a minimum", "energy_eV": -1.77, "lengths_Å": {"Ge52–H85": 1.5, "Ge52–Ge44": 4.25}, "stiff_vibrations_per_cm": [2275], "bonded_neighbours_Å": {"Ge44": "Si51 2.37, Ge36 2.42, Ge39 2.43", "Ge52": "H85 1.50, F76 1.70, F84 1.72, F81 1.73", "H85": "Ge52 1.50"}, "loewdin_charges_e": {"Ge44": 0.05, "Ge52": 1.65, "H85": -0.02, "mean of all atoms": 0.04}, "moments_muB": {"cell": 1.0, "Ge44": 0.48}, "gap_eV": {"r²SCAN+rVV10": 0.76, "HSE06-D3(BJ)": 1.11}, "dipole_e_Å": -1.17}, {"state": "the surface after the step", "is": "a minimum", "bonded_neighbours_Å": {"Ge44": "Si51 2.38, Ge36 2.43, Ge39 2.44"}, "loewdin_charges_e": {"Ge44": 0.05, "mean of all atoms": 0.04}, "moments_muB": {"cell": 1.0, "Ge44": 0.49}, "gap_eV": {"r²SCAN+rVV10": 0.75, "HSE06-D3(BJ)": 1.09}, "band_edges_from_the_vacuum_eV": {"r²SCAN+rVV10": {"highest_filled": -6.51, "lowest_empty": -5.76}, "HSE06-D3(BJ)": {"highest_filled": -6.76, "lowest_empty": -5.66}}, "dipole_e_Å": -1.28}, {"state": "the leaving gas", "is": "a molecule of GeHF₃", "lengths_Å": {"Ge52–H85": 1.5}, "stiff_vibrations_per_cm": [2252], "bonded_neighbours_Å": {"Ge52": "H85 1.50, F84 1.70, F81 1.70, F76 1.70", "H85": "Ge52 1.50"}, "loewdin_charges_e": {"Ge52": 1.72, "H85": -0.04, "mean of all atoms": 0.05}, "homo_lumo_gap_eV": {"r²SCAN+rVV10": 8.68, "HSE06-D3(BJ)": 9.79}}]}, "structures": {"about": "Positions in Å of the reacting groups and the atoms that hold them, with the vacuum along +z. The minima and saddles are r²SCAN+rVV10's. The slab is periodic in its plane, so two bonded atoms may be printed a cell apart.", "the path's start": "Ge36 5.61 2.85 12.48; Ge39 8.32 -0.09 12.58; Ge44 6.77 1.24 13.90; Si51 4.93 0.35 15.12; Ge52 8.25 1.65 15.76; F76 8.43 -0.01 16.28; F81 7.98 2.52 17.20; F83 8.30 3.72 14.71; F84 9.95 1.91 15.37; H85 5.52 2.69 18.12", "the path's end": "Ge36 5.57 2.79 12.44; Ge39 8.33 -0.01 12.62; Ge44 6.83 1.37 13.94; Si51 5.02 0.43 15.14; Ge52 9.51 2.29 17.11; F76 10.17 1.64 18.52; F81 10.86 2.69 16.12; F83 8.61 3.33 14.79; F84 8.78 0.97 16.29; H85 8.58 3.44 17.40"}, "notes_on_the_results": {"doubts": ["The program warned of the electronic state or energy of the path's end (changed spin)."]}, "run_times": ["r²SCAN+rVV10 relaxation, with the learned potential PET-MAD choosing the steps, 18 runs (80 to 85 atoms): 39 to 767 s each on 16 vCPUs (AMD EPYC, Intel Xeon).", "r²SCAN+rVV10 single point, with a search for lower electronic states, 20 runs (80 to 85 atoms): 64 to 810 s each on 16 vCPUs (AMD EPYC, Intel Xeon, Intel Xeon 6975P-C).", "search for the lowest product with the learned potential PET-MAD and D3(BJ), 4 runs (82 to 85 atoms): 67 to 400 s each on 16 vCPUs (AMD EPYC, Intel Xeon).", "r²SCAN+rVV10 relaxation of a molecule in the DFT code, with the learned potential PET-MAD choosing the steps, 5 runs (1 to 5 atoms): 16 to 59 s each on 8 vCPUs (AMD EPYC, Intel Xeon).", "r²SCAN+rVV10 single point of a molecule in the DFT code, with a search for lower electronic states, 5 runs (1 to 5 atoms): 18 to 38 s each on 8 vCPUs (AMD EPYC, AMD EPYC 9755, Intel Xeon).", "relaxations with the learned potential PET-MAD and D3(BJ) (84 atoms): 263 s on 8 vCPUs (AMD EPYC).", "search for the step's paths with the learned potential PET-MAD and D3(BJ), 2 runs (85 atoms): 705 to 802 s each on 16 vCPUs (AMD EPYC).", "starts for a second search with the learned potential PET-MAD and D3(BJ), 2 runs (85 atoms): 131 to 151 s each on 8 vCPUs (AMD EPYC).", "searches for saddles and their ends with a learned potential, and not DFT, 2 runs (85 atoms): 9 to 130 s each on one shared H100.", "single points on a second search's paths with the learned potential PET-MAD and D3(BJ) (85 atoms): 89 s on 4 vCPUs (AMD EPYC).", "r²SCAN+rVV10 search for saddles and their ends in the DFT code, with the learned potential PET-MAD choosing the steps, 2 runs (85 atoms): 5,427 to 8,217 s each on 16 vCPUs (AMD EPYC, Intel Xeon).", "first guesses at the step's saddles with the learned potential PET-MAD and D3(BJ) (85 atoms): 107 s on 16 vCPUs (Intel Xeon).", "relaxations with a learned potential, and not DFT (80 atoms): 7 s on one shared H100.", "checks of the proposed structures with the learned potential PET-MAD and D3(BJ) (85 atoms): 66 s on 8 vCPUs (AMD EPYC).", "rev-vdW-DF2 single point of a molecule in the DFT code, with a search for lower electronic states, 2 runs (1 to 5 atoms): 14 to 22 s each on 8 vCPUs (AMD EPYC).", "RPBE single point of a molecule in the DFT code, with a search for lower electronic states, 2 runs (1 to 5 atoms): 9 to 16 s each on 8 vCPUs (AMD EPYC).", "HSE06-D3(BJ) single point of a molecule in the DFT code, with a search for lower electronic states, 2 runs (1 to 5 atoms): 10 to 28 s each on 8 vCPUs (AMD EPYC).", "rev-vdW-DF2 single point, with a search for lower electronic states, 5 runs (80 to 85 atoms): 74 to 258 s each on 16 vCPUs (AMD EPYC, Intel Xeon).", "RPBE single point, with a search for lower electronic states, 5 runs (80 to 85 atoms): 63 to 142 s each on 16 vCPUs (AMD EPYC, Intel Xeon).", "HSE06-D3(BJ) single point, with a search for lower electronic states, 5 runs (80 to 85 atoms): 20 to 26 s each on one H100.", "r²SCAN+rVV10 force constants by finite differences in the DFT code, 9 runs (80 to 85 atoms): 646 to 7,524 s each on 16 vCPUs (AMD EPYC, AMD EPYC 9755, Intel Xeon).", "r²SCAN+rVV10 force constants by finite differences in the DFT code, 2 runs (1 to 5 atoms): 32 to 317 s each on 8 vCPUs (AMD EPYC, Intel Xeon).", "ωB97M-V single point, with a search for lower electronic states (85 atoms): 90 s on one H100.", "search for open lines to the bond with the learned potential PET-MAD and D3(BJ) (85 atoms): 393 s on 16 vCPUs (AMD EPYC).", "r²SCAN+rVV10 search for a direct attack in the DFT code, with the learned potential PET-MAD choosing the steps, 5 runs (85 atoms): 1,505 to 2,738 s each on 16 vCPUs (AMD EPYC, Intel Xeon).", "rev-vdW-DF2 single points on 3 structures in the DFT code, with a search for lower electronic states (85 atoms): 718 s on 16 vCPUs (Intel Xeon).", "RPBE single points on 3 structures in the DFT code, with a search for lower electronic states (85 atoms): 618 s on 16 vCPUs (Intel Xeon 6975P-C).", "HSE06-D3(BJ) single points on 3 structures in the DFT code, with a search for lower electronic states (85 atoms): 64 s on one H100.", "single points of a molecule or a capped cluster in HSE06-D3(BJ), ωB97M-V, r²SCAN+rVV10, in a triple-zeta basis, in the DFT code, 6 runs (1 to 23 atoms): 4 to 81 s each on 8 vCPUs (AMD EPYC, AMD EPYC 9755, Intel Xeon, Intel Xeon 6975P-C)."]}